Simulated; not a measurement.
{"formula": "Y2ZnSe4", "space_group": "Fd-3m", "property": "point defect", "of": {"defect": "Se on Zn's site"}, "method": {"name": "HSE06 supercell at one k-point, with the atoms held where r²SCAN+rVV10 left them after a search in PBEsol, and corrected for its size", "program": "VASP 6.6.1, with our DFT code for the band gap and the permittivities, and pydefect 0.10.1 for the correction"}, "notes": ["Charges from +4 to 0 were calculated, in a supercell of 56 atoms whose images lie 11.4 Å apart. There, at one mean-value k-point, away from Γ, VASP relaxed 19 defect structures with PBEsol, and then, with r²SCAN+rVV10, the best at each charge that the defect held. A relaxation stops, often at its first step in the second functional, once it is predicted to gain under 4 meV more in the first or 8 meV in the second, and that gain is counted. One that runs out of steps may have up to 50 meV left. The size correction (after Kumagai and Oba) uses a static permittivity of 14.6.", "Only the nearest neighbours are listed, so longer bonds may be left out.", "The remaining notes are on the crystal's structure and ground state.", "A real form can lie above another if it is made at high pressure or temperature. DFT can also misrank two forms, as r²SCAN puts rutile above anatase, and hcp Co above bcc."], "caution": "Some of these results are doubtful; see the notes after them.", "values": {"host_band_gap_eV": 1.06, "stable_charges": [2, 1, 0], "further_charges_may_be_stable": true, "transition_levels": [{"charges": "+2/+1", "above_valence_band_eV": 0.09, "below_conduction_band_eV": 0.97}, {"charges": "+1/0", "above_valence_band_eV": 0.18, "below_conduction_band_eV": 0.88}]}, "structure": {"origin_choice": 2, "cell": {"a": 11.412}, "sites": [["Y", "16c", 0, 0, 0], ["Zn", "8b", 0.375, 0.375, 0.375], ["Se", "32e", 0.2492, 0.2492, 0.2492]], "relaxed_in": "r²SCAN+rVV10", "starting_structure": "a calculated one from the Materials Project"}, "ground_state": {"method": "r²SCAN+rVV10", "program": "our DFT code", "energy_above_hull_meV_per_atom": 47, "magnetic_order": "none"}, "notes_on_the_results": {"notes": ["VASP then ran HSE06 on three of the defect's structures and on the perfect cell, with the atoms held. Those are the states that were stable in r²SCAN or might become so, and the hybrid hasn't tested any other charge. The valence-band top is the perfect cell's highest level, moved by r²SCAN's step from its k-point to the true top, and the gap of 1.1 eV is HSE06's by our DFT code.", "As the Fermi level rises through the gap, the defect's charge goes from +2 to +1, then 0. (+2/+1) lies 0.09 eV above the valence-band top and 0.97 eV below the conduction-band bottom. (+1/0) lies 0.18 eV above the valence-band top and 0.88 eV below the conduction-band bottom. No negative state was found to be stable in the gap.", "Counting from the valence-band top, the study from r²SCAN+rVV10's energies, in the same gap, has (+2/+1) at 0.11 eV; (+1/0) at 0.28 eV.", "At a charge of +2, it has 4 Se at 2.45 to 2.60 Å, where Zn had 4 Se at 2.49 Å. At a charge of +1, with one unpaired electron and 69% of the atoms' spin on two Se, it has 3 Se at 2.50 Å, where Zn had 4 Se at 2.49 Å (of which 1 Se is now 3.12 Å away), and lies 0.6 Å off the site. At a charge of 0, it has 3 Se at 2.51 Å, where Zn had 4 Se at 2.49 Å (of which 1 Se is now 3.54 Å away), and lies 0.9 Å off the site.", "No run was made at a negative charge, since the search stops where PBEsol shows no level of the defect's own for more electrons, so such a state isn't ruled out. That near the valence-band top, and at so high a charge, (+2/+1) may not lie in the gap at all, given the error of the correction for the cell's size.", "The charge +1 is stable by only 0.04 eV, which is within this method's error, so it may not be stable at all.", "The remaining notes are on the crystal's structure and ground state.", "Another structure of this formula, one built by analogy with a form of Y₂ZnS₄, in space group Pnma, lies 24 meV per atom below the crystal.", "At its size, the gap in r²SCAN+rVV10 is typically 20 to 40% too narrow, by our tests, and can be under half the real one."], "on_the_method": {"known_error": "This sort of defect wasn't checked systematically, but donors' levels deeper than 0.1 eV were 0.3 eV from measured ones on average, and anion vacancies' 0.5 eV."}}, "run_times": {"this_property": ["Our DFT code, r²SCAN single point, 2 runs (14 atoms): 7 s (3×3×3 k-mesh) and 12 s (5×5×5 k-mesh) on 4 vCPUs (AMD EPYC).", "Our DFT code, r²SCAN single point with band energies, 2 runs (14 atoms, 4×4×4 k-mesh): 11 s (bands at 2 k-points) and 21 s (bands at 32 k-points) on 4 vCPUs (AMD EPYC).", "Our DFT code, HSE06 single point (14 atoms, 4×4×4 k-mesh): 40 s on 16 vCPUs (Intel Xeon).", "Our DFT code, r²SCAN single point with band energies (14 atoms, 4×4×4 k-mesh, bands at 4 k-points): 13 s on 4 vCPUs (Intel Xeon).", "Our DFT code, r²SCAN DFPT Γ-point phonons, permittivity and Born charges with their ground state (14 atoms, 5×5×5 k-mesh, 7×7×7 k-mesh for the density and further k-points of its own for the field's response): 74 s on 16 vCPUs (AMD EPYC).", "pydefect, finite-size charge corrections, 18 runs: 2 to 3 s each on 4 vCPUs (Intel Xeon), summing to 41 s.", "Its runs, timed or not, include those on the perfect crystal, and the semilocal search for the defect's structures."]}}